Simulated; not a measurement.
{"formula": "PtSbS", "space_group": "Pca2_1", "property": "plasma frequency and Fermi velocity", "method": {"name": "r²SCAN", "program": "The DFT code and BoltzTraP2 26.3.1", "known_error": "In our tests on 28 metals, its plasma frequencies missed the measured ones by 13% in the median and were mostly too high, most of all in the magnets Fe and FeSn, at 1.7 and 2.6 times the measured."}, "notes": ["BoltzTraP2 interpolated the bands from 2420 irreducible k-points. The sums over the Fermi surface are at 300 K, without spin–orbit coupling. The plasma frequency is Drude's, unscreened. All electrons are taken to have one mean free path λ, which isn't calculated. Correlations that make electrons heavier are left out."], "caution": "The crystal's structure or ground state is in some doubt; see the notes after the results.", "values": {"plasma_frequency_eV": 2.33, "rms_fermi_velocity_1e5_m_per_s": 4.38, "resistivity_times_mean_free_path_1e-16_ohm_m2": 43.8, "lowest_plasma_frequency_eV": 1.69, "highest_plasma_frequency_eV": 3.22, "resistivity_times_mean_free_path_along_best_axis_1e-16_ohm_m2": 26.5, "resistivity_times_mean_free_path_along_worst_axis_1e-16_ohm_m2": 66.5}, "structure": {"cell": {"a": 6.131, "b": 6.088, "c": 6.715}, "sites": [["Pt", "4a", -0.0093, 0.2431, 0], ["Sb", "4a", 0.1093, 0.6332, 0.1297], ["S", "4a", 0.1363, 0.1258, 0.4336]], "relaxed_in": "r²SCAN", "starting_structure": "a calculated one from the Alexandria database"}, "ground_state": {"method": "r²SCAN", "program": "dft", "energy_above_hull_meV_per_atom": 37, "magnetic_order": "none"}, "notes_on_the_results": {"notes": ["The plasma frequency is 3.22 eV along c, 1.74 along b and 1.69 along a, with a root mean square of 2.33. On their own k-mesh, these sums have 0.23 states per eV and atom at the Fermi level.", "The resistivity times λ is 26.5 × 10⁻¹⁶ Ω m² along c, 63.7 along b and 66.5 along a, with a harmonic mean of 43.8.", "The remaining notes are on the crystal's structure and ground state.", "Another structure of this formula, one from the Materials Project in space group P2_13, lies 8 meV per atom below the crystal."]}, "run_times": {"this_property": ["r²SCAN single point with band energies, 10 runs (12 atoms, 200 k-points): from 22 s (bands at 150 k-points) to 75 s (bands at 960 k-points) on 16 vCPUs, summing to 7.4 min.", "BoltzTraP2, band interpolation and Boltzmann transport, 5 runs (12 atoms, 4 bands): from 2 s (63 irreducible k-points) to 34 s (2,420 irreducible k-points) on 4 vCPUs (AMD EPYC), summing to 47 s.", "Together these used 2.0 vCPU-hours."]}}